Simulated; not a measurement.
{"formula": "Rb2TaPo3O12", "space_group": "R-3m", "property": "relaxed structure and formation energy", "method": {"name": "r²SCAN", "program": "our DFT code", "known_error": "On oxides and halides in our tests, it missed measured formation enthalpies by 0.07 eV per atom and volumes by 1% on average."}, "notes": ["The values with spin–orbit coupling rest on a further run, with no atom moved. All the others leave it out. In our tests on six compounds, our DFT code and VASP differed by 0.01 eV per atom on average in the coupling's effect on the formation energy.", "The hull is built from a list of measured and predicted phases of these elements, in the same method. Most of those were relaxed by a learned potential and then loosely by DFT, which in a few left the potential's cell as it was.", "In our tests the cohesive energies of 22 transition metals missed by 0.4 eV per atom on average, and a compound carries its elements' errors in proportion.", "Without spin–orbit coupling, which lowers free atoms of Tl, Pb, Bi and Po, the cohesive energy is too high.", "The density takes Po's mass number as 209.", "The states at the Fermi level are averaged over about 0.1 eV.", "A label such as O1 counts that element's sites, in the structure's order.", "Our list of phases has no other structure of this formula, so none was compared.", "Nearly all the compounds of Po from which the hull is built are copies of like elements' compounds, so a missing competing phase is likelier than usual.", "Polonium has no stable isotope, so this crystal is radioactive."], "values": {"formation_energy_eV_per_atom": -1.431, "energy_above_hull_meV_per_atom": 65, "cohesive_energy_eV_per_atom": 4.21, "band_gap_eV": 0.0, "states_at_fermi_level_per_eV_per_atom": 0.18, "unenhanced_sommerfeld_coefficient_mJ_per_K2_per_mol_of_atoms": 0.41, "density_g_per_cm3": 6.32, "volume_Å3_per_atom": 17.1, "magnetic_order": "none", "formation_energy_with_spin_orbit_eV_per_atom": -1.306, "band_gap_with_spin_orbit_eV": 0.0, "states_at_fermi_level_with_spin_orbit_per_eV_per_atom": 0.18, "dimensions_of_bonding": 3, "is_polar": false, "nearest_neighbours_Å": {"Ta–O": 1.97, "Po–O": 2.05, "Rb–O": 3.24}, "neighbours": {"Rb": "9 O (3 at 3.24, 3 at 3.28 and 3 at 3.61 Å) [9 more O at 3.88 to 3.98 Å]", "Ta": "6 O at 1.97 Å [TaO₆ octahedron]", "Po": "6 O (2 at 2.05 and 4 at 2.08 Å) [PoO₆ octahedron, angles 86 to 94°]", "O1": "1 Ta at 1.97 Å, 1 Po at 2.05 Å (Ta–O–Po 139°) and 1 Rb at 3.24 Å", "O2": "2 Po at 2.08 Å (133° apart) and 2 Rb at 3.28 and 3.61 Å"}, "shortest_distances_of_other_pairs_Å": {"Ta–Po": 3.77, "Po–Po": 3.81}, "lowest_mixture_of_other_formulas": [{"formula": "PoO2", "space_group": "Pbca", "share_of_atoms": 0.5, "formation_energy_eV_per_atom": -1.09, "structure_is_by_analogy": true}, {"formula": "RbTaO3", "space_group": "C2/m", "share_of_atoms": 0.278, "formation_energy_eV_per_atom": -2.854, "structure_is_from": "the Materials Project"}, {"formula": "RbO2", "space_group": "Immm", "share_of_atoms": 0.167, "formation_energy_eV_per_atom": -0.936, "structure_is_by_analogy": true}, {"formula": "O2", "space_group": "C2/m", "share_of_atoms": 0.056, "formation_energy_eV_per_atom": -0.028, "structure_is_from": "the Materials Project"}], "energy_above_that_mixture_meV_per_atom": 65}, "structure": {"cell": {"a": 7.621, "c": 18.358}, "sites": [["Rb", "6c", 0, 0, 0.3673], ["Ta", "3a", 0, 0, 0], ["Po", "9d", 0.5, 0, 0.5], ["O", "18h", 0.1246, 0.8754, 0.9406], ["O", "18h", 0.1317, 0.8683, 0.195]], "relaxed_in": "r²SCAN", "before_relaxation": {"source": "a guess, made by putting other elements into another crystal's structure, with its cell estimated from like compounds, by learned potentials and a fit to DFT's volumes", "space_group": "R-3m", "cell": {"a": 7.553, "c": 18.394}, "sites": [["Rb", "6c", 0, 0, 0.3627], ["Ta", "3a", 0, 0, 0], ["Po", "9d", 0.5, 0, 0.5], ["O", "18h", 0.1239, 0.8761, 0.9398], ["O", "18h", 0.1334, 0.8666, 0.1975]]}}, "notes_on_the_results": {"notes": ["DFT reaches this structure both by itself and after a learned potential has taken the relaxation's first steps. No distortion of lower symmetry was looked for, except any that an order of spins or orbitals brings, so the crystal may be unstable against one.", "Through its 6 O, Ta shares corners with 6 Po. Through its 6 O, Po shares corners with 2 Ta and 4 Po (Po–O–Po 133°). That count leaves out Rb.", "The formation energy is relative to bcc Rb, bcc Ta, simple cubic Po and O₂ molecules.", "The PoO₂ in the mixture lies 73 meV per atom below a measured form, which is in space group Fm-3m (COD 1534201).", "The relaxed crystal is itself among the listed phases, one built by analogy with a form of Rb₂TaTe₃O₁₂.", "No lower state came from starting with parallel spins.", "Its Fermi level lies about 0.9 eV above a gap of about 0.4 eV, with 1 electron between them for every 18 atoms."]}, "run_times": {"relaxation_and_ground_state": ["The learned potential PET-MAD, first guess at the structure, which DFT may not use (18 atoms): 15 s on 4 vCPUs (Intel Xeon).", "Our DFT code, r²SCAN single point, 5 runs (18 atoms): from 9 s (4×4×4 k-mesh, light settings) to 44 s (4×4×4 k-mesh, spin-polarised, light settings) on 4 vCPUs (Intel Xeon), summing to 2.5 min.", "Our DFT code, r²SCAN single point (18 atoms, 7×7×7 k-mesh): 6 s on 16 vCPUs (AMD EPYC).", "Our DFT code, r²SCAN relaxation, 2 runs (18 atoms): 10 s (4×4×4 k-mesh, 4 steps) and 27 s (5×5×5 k-mesh, 10 steps) on 16 vCPUs (AMD EPYC).", "Our DFT code, r²SCAN single point with band energies (18 atoms, 175 k-points, bands at 101 k-points): 10 s on 16 vCPUs (AMD EPYC).", "Our DFT code, r²SCAN single point with density of states (18 atoms, 4×4×4 k-mesh, 8×8×8 k-mesh for the density of states): 13 s on 16 vCPUs (Intel Xeon).", "Our DFT code, r²SCAN+SOC single point with density of states (18 atoms, 4×4×4 k-mesh, 8×8×8 k-mesh for the density of states): 67 s on 16 vCPUs (AMD EPYC).", "Together these used 46 vCPU-minutes."]}}